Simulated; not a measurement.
{"formula": "HfVCu2Ge4", "space_group": "P4mm", "property": "orbital make-up of the electronic states", "method": {"name": "r²SCAN, with Löwdin's projections of the states", "program": "our DFT code", "known_error": "In our tests on 61 crystals, our DFT code and VASP agreed within 0.05 eV on a centre and 1 point on a share nine times in ten, but another choice of orbitals often changes a share by 10 to 60% of itself, and typically moves a centre by 0.1 eV, or by 0.3 for an early metal's d and 0.7 for a metal's p."}, "notes": ["Our DFT code projects the states on free atoms' orbitals, made orthogonal by Löwdin's method, and our own script averages over energy, so counts and shares are approximate.", "A shell's centre is the mean energy of the middle 80% of its filled states, over all its element's atoms, and its marks are the means around their 10% and 90% points. Its count includes its share of the bonds, so a formally empty shell has one too.", "Energies are from the Fermi level, and states are counted down to −12 eV, or −17 for Hf 5d, V 3d, Ge 4s and Ge 4p. A shell may have gaps between its marks, so its centre is a mean and needn't be a level. Weight in a distant band can pull a mark far out, and the centre too.", "Densities of states are of both spins, and are converged to about 5%, except beside narrow peaks and in dips. Those at the Fermi level are averaged over about 0.1 eV, so beside a steep edge they take in its tail.", "The rest of the states lies in shells that aren't named, such as most elements' outer s, or in no orbital, as between the atoms. Most metals' empty p shells aren't projected on, so their neighbours' counts and shares take in part of that weight.", "These states are calculated without spin–orbit coupling, which would split Hf 5d."], "caution": "The crystal's structure or ground state is in some doubt; see the notes after the results.", "values": {"filled_shells": {"Hf 5d": {"electrons_per_atom": 3.3, "centre_eV": -2.8, "lower_mark_eV": -8.1, "upper_mark_eV": -0.6}, "V 3d": {"electrons_per_atom": 4.1, "centre_eV": -1.82, "lower_mark_eV": -5.1, "upper_mark_eV": -0.4}, "Cu 3d": {"electrons_per_atom": 9.7, "centre_eV": -3.62, "lower_mark_eV": -4.9, "upper_mark_eV": -2.3}, "Ge 4s": {"electrons_per_atom": 1.4, "centre_eV": -9.15, "lower_mark_eV": -12.0, "upper_mark_eV": -3.8}, "Ge 4p": {"electrons_per_atom": 2.9, "centre_eV": -3.86, "lower_mark_eV": -8.4, "upper_mark_eV": -1.2}}, "states_at_the_fermi_level_per_eV_per_atom": 0.21, "mean_states_per_eV_per_atom_in_ranges_from_the_fermi_level": {"−1.5 to 0 eV": 0.48, "−0.3 to 0 eV": 0.23, "0 to 0.3 eV": 0.3, "0 to 1.5 eV": 0.43}, "shares_at_the_fermi_level_percent": {"V 3d": 42, "Ge 4p": 25, "Hf 5d": 19, "Cu 3d": 6, "Ge 4s": 2, "the rest": 6}, "states_at_the_fermi_level_per_eV_per_atom_of_its_element": {"Hf 5d": 0.32, "V 3d": 0.69, "Cu 3d": 0.05, "Ge 4s": 0.01, "Ge 4p": 0.1}}, "structure": {"cell": {"a": 3.68, "c": 8.883}, "sites": [["Hf", "1a", 0, 0, 0], ["V", "1b", 0.5, 0.5, 0.4615], ["Cu", "2c", 0.5, 0, 0.722], ["Ge", "1a", 0, 0, 0.5403], ["Ge", "1b", 0.5, 0.5, 0.9062], ["Ge", "2c", 0.5, 0, 0.2451]], "relaxed_in": "r²SCAN", "starting_structure": "a calculated one from the Open Quantum Materials Database"}, "ground_state": {"method": "r²SCAN", "program": "our DFT code", "energy_above_hull_meV_per_atom": 51, "magnetic_order": "ferromagnetic", "kind_of_order_is_decided_in_this_method": false}, "notes_on_the_results": {"notes": ["Within 1.5 eV of the Fermi level the density of states, per eV and atom and averaged over about 0.1 eV, is highest (1.08) at +0.90 eV. It stays above half of that from +0.73 to +1.03 eV. Within 1.5 eV of the Fermi level it is lowest (0.100) at +1.35 eV.", "The remaining notes are on the crystal's structure and ground state.", "The magnetic order is undecided, since the lowest states are too close to rank with confidence. DFT often gives a metal weak moments that the real one lacks, so this one's may not be real."]}, "run_times": {"this_property": ["Our DFT code, r²SCAN single point with density of states (8 atoms, 400 k-points, 2,592-point k-mesh for the density of states, spin-polarised): 74 s on 16 vCPUs (AMD EPYC)."]}}